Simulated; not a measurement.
{"formula": "LiMnO2", "space_group": "I4_1/amd", "property": "magnetic ordering temperature, exchange couplings and magnons", "method": {"name": "r²SCAN linear response, with a classical Monte Carlo", "program": "The DFT code and UppASD 6.0.2"}, "notes": ["These values belong to the calculated collinear order, which may well not be the real one, and another order would have others.", "The spins are turned slightly, with all the electrons free to relax, and the energy is mapped on E = −Σ J e·e over pairs of unit vectors, so a positive J favours parallel spins.", "The response leaves out the U with which the crystal was relaxed.", "The model leaves out anisotropy, which can hold a collinear order against a small gain.", "The Curie–Weiss temperature is much rougher than an ordering temperature, and can have the wrong sign where couplings compete.", "A coupling's neighbours are the number of such pairs that an atom of its first site has, on average.", "With the same couplings, quantum spins S would have mean-field and Curie–Weiss temperatures (S + 1)/S times as large as these classical ones.", "The remaining notes are on the crystal's structure and ground state.", "A real form can lie above another if it is made at high pressure or temperature. DFT can also misrank two forms, as r²SCAN puts rutile above anatase, and hcp Co above bcc.", "In our tests on oxides, the gap in r²SCAN with a U missed measured ones by 0.5 eV on average, and was about as often too wide as too narrow.", "r²SCAN+U can choose the wrong magnetic order, or give one to a crystal that really has none."], "caution": "Some of these results are doubtful; see the notes after them.", "structure": {"origin_choice": 2, "cell": {"a": 5.656, "c": 9.241}, "sites": [["Li", "8c", 0, 0, 0], ["Mn", "8d", 0, 0, 0.5], ["O", "16h", 0, 0.0187, 0.2494]], "relaxed_in": "r²SCAN+U (U = 1.7 eV on Mn)", "starting_structure": "a measured one from the Crystallography Open Database"}, "values": {"neel_temperature_K": null, "mean_field_temperature_K": null, "curie_weiss_temperature_K": -333, "model_keeps_the_order": false, "magnon_bandwidth_meV": null, "mean_spins_with_what_they_induce_μB": {"Mn": 3.95}, "chief_couplings": [{"pair": "Mn–Mn", "distance_Å": 2.83, "neighbours": 2, "spins": "opposed", "J_meV": -30.6}, {"pair": "Mn–Mn", "distance_Å": 3.06, "neighbours": 2, "spins": "parallel", "J_meV": -7.5}, {"pair": "Mn–Mn", "distance_Å": 3.06, "neighbours": 2, "spins": "opposed", "J_meV": -5.4}, {"pair": "Mn–Mn", "distance_Å": 5.03, "neighbours": 8, "spins": "half opposed", "J_meV": 0.15}, {"pair": "Mn–Mn", "distance_Å": 5.66, "neighbours": 4, "spins": "parallel", "J_meV": {"from": -0.45, "to": -0.33}}, {"pair": "Mn–Mn", "distance_Å": 6.11, "neighbours": 4, "spins": "parallel", "J_meV": 0.36}, {"pair": "Mn–Mn", "distance_Å": 6.11, "neighbours": 4, "spins": "parallel", "J_meV": 0.03}]}, "ground_state": {"method": "r²SCAN+U", "program": "dft", "energy_above_hull_meV_per_atom": 17, "magnetic_order": "antiferromagnetic"}, "notes_on_the_results": {"notes": ["In this calculation it is an insulator.", "All of one atom's couplings add up to: Mn +56.7 meV. In such a sum each counts as positive where it favours this order. The model fades them out between 7 and 14 Å, and each sum is of the faded ones, though the chief couplings are given whole. Pairs that the crystal's symmetry relates have different couplings in this order, which no Heisenberg model on a rigid lattice would give. The couplings are therefore averaged, and then add up to: Mn +61.2 meV. In the model, parallel spins lie 74 meV per spin above this order, with the structure held.", "Cooled in UppASD, the model ends in a spiral or canted state, 0.19 meV per spin below this order. That gain is 0.6% of the cooled state's energy. In that state the Mn–Mn pairs at 3.06 Å that are opposed in this order have a mean cosine of 0.00, and the Mn–Mn pairs at 3.06 Å that are parallel in this order have a mean cosine of 0.00. That is for the averaged couplings. With those that were calculated, a small turn lowers this order's energy markedly, so a canted state or another order may lie lower.", "In a classical Monte Carlo (UppASD) the cooled state orders at 35 K, against 238 K in mean field. Since that state isn't the collinear order that was calculated, neither of its temperatures is given as a value. Couplings from small turns may not hold so far from the calculated order, so they suggest only that turning some spins would lower it.", "The response is on a k-mesh of 125 points, with a smearing of 0.05 eV.", "For Cr, Mn, Fe and Ni, r²SCAN's couplings are usually too strong (judging by Alaei et al., arXiv:2504.15764). Classical spins order too low, which partly hides that in the temperature.", "The remaining notes are on the crystal's structure and ground state.", "The crystal lies 17 meV per atom above another structure of this formula, one built by analogy with a form of LiDyO₂, in space group P2_1/c.", "In its magnetic order, a distortion strains the crystal by up to 0.2%, which is averaged out in the structure that is given."]}, "run_times": {"this_property": ["r²SCAN single point (16 atoms, 5×5×5 k-mesh, spin-polarised, light settings): 7 s on 16 vCPUs (AMD EPYC).", "r²SCAN single point with exchange couplings (16 atoms, 5×5×5 k-mesh, spin-polarised): 1.7 min on 16 vCPUs (Intel Xeon).", "UppASD, classical Heisenberg Monte Carlo temperature scan with the model's ground state (4 spins and 596 couplings per cell, supercells of some thousands of spins): 2.8 min on 2 vCPUs (AMD EPYC).", "Together these used 35 vCPU-minutes."]}}